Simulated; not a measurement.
{"series": "Crystals in P-3m1 with 2 Ni and 1+2 X in the primitive cell: Hall coefficients", "what_changes": "the element X, and at times its site or the structure's type", "about": "These values are gathered from the members' own records, and the series may have further members that aren't given here. A pair of members is compared in the methods that have both. The methods disagree on it if two put it in opposite orders, each by more than any stated margin, and it's otherwise too close to tell if one is within that margin. Signs are counted likewise. A percentage is null where the mean size is within the margin. Agreement between methods doesn't show that they're right.", "quantities": [{"quantity": "the mean weak-field Hall coefficient at 295 K, for equal mean free paths, in 1e-10 m³/C", "methods_and_checks": ["Plane-wave PAW DFT, on perfect crystals at zero pressure, some of which may really be disordered, or stable only at another pressure or temperature. The main method is r²SCAN. Every method takes the main one's 0 K lattice. The transport is semiclassical, and the scattering isn't calculated: all states are assumed to have equal paths. The mean is a third of the Hall tensor's trace, and is negative for electrons. Our Hall coefficients missed their lab check, which was fixed beforehand for equal paths. In 15 nonmagnetic compounds at room temperature, two of them silicides and none an aluminide, the main method's differed from the measured ones by a median 59%, with one sign wrong, and 5 of 14 elements' signs were wrong too. For equal times the compounds' differed by 57%, with no sign wrong. With the phonons' own scattering they differed by 39%, with no sign wrong, in the 14 that gave a value. Most of the measurements are of films or were read off figures, and three doubtful ones were left out. Other studies of three of our worst misses, which we looked for only afterwards, differ from those used by up to tenfold and lie nearer to ours, so these figures may overstate our errors up to twofold."], "members": [{"member": "Ni2Al3 (P-3m1)", "note": "In HSE06 the program warned of a possible lower state, with a gap or unpaired spins, though true metals can get that warning too. None was searched for.", "r²SCAN": 2.78, "PBEsol": 2.17, "LAK": 3.36, "HSE06": 2.26}, {"member": "Ni2Ga3 (P-3m1)", "note": "In HSE06 the program warned of a possible lower state, with a gap or unpaired spins, though true metals can get that warning too. None was searched for.", "r²SCAN": 2.17, "PBEsol": 1.98, "LAK": 2.69, "HSE06": 1.83, "r²SCAN with spin–orbit coupling": 2.19}, {"member": "Ni2In3 (P-3m1)", "note": "In HSE06 the program warned of a possible lower state, with a gap or unpaired spins, though true metals can get that warning too. None was searched for.", "r²SCAN": 2.22, "PBEsol": 2.1, "LAK": 2.54, "HSE06": 1.86, "r²SCAN with spin–orbit coupling": 2.22}], "agreement": {"margin": 0.05, "all methods": {"on_each_member's_sign": {"agree": 3, "disagree": 0}, "on_each_pair's_order": {"agree": 2, "disagree": 1}}, "PBEsol against r²SCAN": {"on_each_member's_sign": {"agree": 3, "disagree": 0}, "on_each_pair's_order": {"agree": 2, "disagree": 0, "too_close_to_tell": 1}, "mean_difference": -0.307, "mean_absolute_difference_as_percent_of_the_mean_size": 12.8, "mean_absolute_difference_in_changes_between_members_as_percent_of_their_mean_size": 80.3}, "LAK against r²SCAN": {"on_each_member's_sign": {"agree": 3, "disagree": 0}, "on_each_pair's_order": {"agree": 2, "disagree": 0, "too_close_to_tell": 1}, "mean_difference": 0.473, "mean_absolute_difference_as_percent_of_the_mean_size": 19.8, "mean_absolute_difference_in_changes_between_members_as_percent_of_their_mean_size": 42.6}, "HSE06 against r²SCAN": {"on_each_member's_sign": {"agree": 3, "disagree": 0}, "on_each_pair's_order": {"agree": 2, "disagree": 0, "too_close_to_tell": 1}, "mean_difference": -0.407, "mean_absolute_difference_as_percent_of_the_mean_size": 17.0, "mean_absolute_difference_in_changes_between_members_as_percent_of_their_mean_size": 29.5}, "r²SCAN with spin–orbit coupling against r²SCAN": {"on_each_member's_sign": {"agree": 2, "disagree": 0}, "on_each_pair's_order": {"agree": 0, "disagree": 0, "too_close_to_tell": 1}, "mean_difference": 0.01, "mean_absolute_difference_as_percent_of_the_mean_size": 0.5, "mean_absolute_difference_in_changes_between_members_as_percent_of_their_mean_size": 40.0}}}, {"quantity": "the mean weak-field Hall coefficient at 295 K, for equal relaxation times, in 1e-10 m³/C", "methods_and_checks": ["Plane-wave PAW DFT, on perfect crystals at zero pressure, some of which may really be disordered, or stable only at another pressure or temperature. The main method is r²SCAN. Every method takes the main one's 0 K lattice. The transport is semiclassical, and the scattering isn't calculated: all states are assumed to have equal times. The mean is a third of the Hall tensor's trace, and is negative for electrons. Our Hall coefficients missed their lab check, which was fixed beforehand for equal paths. In 15 nonmagnetic compounds at room temperature, two of them silicides and none an aluminide, the main method's differed from the measured ones by a median 59%, with one sign wrong, and 5 of 14 elements' signs were wrong too. For equal times the compounds' differed by 57%, with no sign wrong. With the phonons' own scattering they differed by 39%, with no sign wrong, in the 14 that gave a value. Most of the measurements are of films or were read off figures, and three doubtful ones were left out. Other studies of three of our worst misses, which we looked for only afterwards, differ from those used by up to tenfold and lie nearer to ours, so these figures may overstate our errors up to twofold."], "members": [{"member": "Ni2Al3 (P-3m1)", "note": "In HSE06 the program warned of a possible lower state, with a gap or unpaired spins, though true metals can get that warning too. None was searched for.", "r²SCAN": 3.31, "PBEsol": 3.02, "LAK": 3.42, "HSE06": 2.87}, {"member": "Ni2Ga3 (P-3m1)", "note": "In HSE06 the program warned of a possible lower state, with a gap or unpaired spins, though true metals can get that warning too. None was searched for.", "r²SCAN": 2.99, "PBEsol": 2.88, "LAK": 3.2, "HSE06": 2.55, "r²SCAN with spin–orbit coupling": 3.02}, {"member": "Ni2In3 (P-3m1)", "note": "In HSE06 the program warned of a possible lower state, with a gap or unpaired spins, though true metals can get that warning too. None was searched for.", "r²SCAN": 3.33, "PBEsol": 3.19, "LAK": 3.68, "HSE06": 2.43, "r²SCAN with spin–orbit coupling": 3.4}], "agreement": {"margin": 0.05, "all methods": {"on_each_member's_sign": {"agree": 3, "disagree": 0}, "on_each_pair's_order": {"agree": 1, "disagree": 2}}, "PBEsol against r²SCAN": {"on_each_member's_sign": {"agree": 3, "disagree": 0}, "on_each_pair's_order": {"agree": 2, "disagree": 0, "too_close_to_tell": 1}, "mean_difference": -0.18, "mean_absolute_difference_as_percent_of_the_mean_size": 5.6, "mean_absolute_difference_in_changes_between_members_as_percent_of_their_mean_size": 52.9}, "LAK against r²SCAN": {"on_each_member's_sign": {"agree": 3, "disagree": 0}, "on_each_pair's_order": {"agree": 2, "disagree": 0, "too_close_to_tell": 1}, "mean_difference": 0.223, "mean_absolute_difference_as_percent_of_the_mean_size": 7.0, "mean_absolute_difference_in_changes_between_members_as_percent_of_their_mean_size": 70.6}, "HSE06 against r²SCAN": {"on_each_member's_sign": {"agree": 3, "disagree": 0}, "on_each_pair's_order": {"agree": 1, "disagree": 1, "too_close_to_tell": 1}, "mean_difference": -0.593, "mean_absolute_difference_as_percent_of_the_mean_size": 18.5, "mean_absolute_difference_in_changes_between_members_as_percent_of_their_mean_size": 135.3}, "r²SCAN with spin–orbit coupling against r²SCAN": {"on_each_member's_sign": {"agree": 2, "disagree": 0}, "on_each_pair's_order": {"agree": 1, "disagree": 0}, "mean_difference": 0.05, "mean_absolute_difference_as_percent_of_the_mean_size": 1.6, "mean_absolute_difference_in_changes_between_members_as_percent_of_their_mean_size": 11.8}}}, {"quantity": "the mean weak-field Hall coefficient at 295 K, for the phonons' own scattering, in 1e-10 m³/C", "methods_and_checks": ["Plane-wave PAW DFT, on perfect crystals at zero pressure, some of which may really be disordered, or stable only at another pressure or temperature. The main method is r²SCAN. The linearised Boltzmann equation was solved at 295 K, at each functional's own 0 K lattice and without spin–orbit coupling, with harmonic phonons and their couplings from density-functional perturbation theory. It leaves out thermal expansion, anharmonicity, defects and all other scattering. The mean is a third of the Hall tensor's trace, and is negative for electrons. Our Hall coefficients missed their lab check, which was fixed beforehand for equal paths. In 15 nonmagnetic compounds at room temperature, two of them silicides and none an aluminide, the main method's differed from the measured ones by a median 59%, with one sign wrong, and 5 of 14 elements' signs were wrong too. For equal times the compounds' differed by 57%, with no sign wrong. With the phonons' own scattering they differed by 39%, with no sign wrong, in the 14 that gave a value. Most of the measurements are of films or were read off figures, and three doubtful ones were left out. Other studies of three of our worst misses, which we looked for only afterwards, differ from those used by up to tenfold and lie nearer to ours, so these figures may overstate our errors up to twofold."], "members": [{"member": "Ni2Al3 (P-3m1)", "note": "In HSE06 the program warned of a possible lower state, with a gap or unpaired spins, though true metals can get that warning too. None was searched for.", "r²SCAN": 2.92}, {"member": "Ni2Ga3 (P-3m1)", "note": "In HSE06 the program warned of a possible lower state, with a gap or unpaired spins, though true metals can get that warning too. None was searched for.", "r²SCAN": 2.58}, {"member": "Ni2In3 (P-3m1)", "note": "In HSE06 the program warned of a possible lower state, with a gap or unpaired spins, though true metals can get that warning too. None was searched for.", "r²SCAN": 2.69}]}, {"quantity": "the transverse magnetoresistance at 295 K, in 10 T and for a path of 10 nm, in %", "methods_and_checks": ["Plane-wave PAW DFT, on perfect crystals at zero pressure, some of which may really be disordered, or stable only at another pressure or temperature. The main method is r²SCAN. Every method takes the main one's 0 K lattice. The transport is semiclassical, and the scattering isn't calculated: all states are assumed to have equal paths. It's a mean over three axes at right angles, and has no lab check."], "members": [{"member": "Ni2Al3 (P-3m1)", "note": "In HSE06 the program warned of a possible lower state, with a gap or unpaired spins, though true metals can get that warning too. None was searched for.", "r²SCAN": 0.69, "PBEsol": 0.74, "LAK": 0.63, "HSE06": 0.78}, {"member": "Ni2Ga3 (P-3m1)", "note": "In HSE06 the program warned of a possible lower state, with a gap or unpaired spins, though true metals can get that warning too. None was searched for.", "r²SCAN": 0.78, "PBEsol": 0.79, "LAK": 0.78, "HSE06": 0.79, "r²SCAN with spin–orbit coupling": 0.76}, {"member": "Ni2In3 (P-3m1)", "note": "In HSE06 the program warned of a possible lower state, with a gap or unpaired spins, though true metals can get that warning too. None was searched for.", "r²SCAN": 0.95, "PBEsol": 0.96, "LAK": 0.97, "HSE06": 0.98, "r²SCAN with spin–orbit coupling": 0.88}], "agreement": {"margin": 0.01, "all methods": {"on_each_member's_sign": {"agree": 3, "disagree": 0}, "on_each_pair's_order": {"agree": 2, "disagree": 0, "too_close_to_tell": 1}}, "PBEsol against r²SCAN": {"on_each_member's_sign": {"agree": 3, "disagree": 0}, "on_each_pair's_order": {"agree": 3, "disagree": 0}, "mean_difference": 0.0233, "mean_absolute_difference_as_percent_of_the_mean_size": 2.9, "mean_absolute_difference_in_changes_between_members_as_percent_of_their_mean_size": 15.4}, "LAK against r²SCAN": {"on_each_member's_sign": {"agree": 3, "disagree": 0}, "on_each_pair's_order": {"agree": 3, "disagree": 0}, "mean_difference": -0.0133, "mean_absolute_difference_as_percent_of_the_mean_size": 3.3, "mean_absolute_difference_in_changes_between_members_as_percent_of_their_mean_size": 30.8}, "HSE06 against r²SCAN": {"on_each_member's_sign": {"agree": 3, "disagree": 0}, "on_each_pair's_order": {"agree": 2, "disagree": 0, "too_close_to_tell": 1}, "mean_difference": 0.0433, "mean_absolute_difference_as_percent_of_the_mean_size": 5.4, "mean_absolute_difference_in_changes_between_members_as_percent_of_their_mean_size": 30.8}, "r²SCAN with spin–orbit coupling against r²SCAN": {"on_each_member's_sign": {"agree": 2, "disagree": 0}, "on_each_pair's_order": {"agree": 1, "disagree": 0}, "mean_difference": -0.045, "mean_absolute_difference_as_percent_of_the_mean_size": 5.2, "mean_absolute_difference_in_changes_between_members_as_percent_of_their_mean_size": 29.4}}}]}